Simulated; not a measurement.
{"formula": "MgHf5", "space_group": "P-62m", "property": "relaxed structure and formation energy", "method": {"name": "r²SCAN", "program": "dft", "known_error": "On alloys and other crystals with few anions or none in our tests, it missed measured formation enthalpies by 0.05 eV per atom and volumes by 1.5% on average. Its competing phases and elements may have used any of our builds. Put on one zero, their energies agreed within 0.13 meV per atom in nine of ten, but about one magnetic run in fifty ended in another state."}, "notes": ["A learned potential took the relaxation's first steps, and DFT finished it. No distortion of lower symmetry was looked for, except any that an order of spins or orbitals brings, so the crystal may be unstable against one.", "The values with spin–orbit coupling rest on a further run, with no atom moved. All the others leave it out.", "The hull is built from a list of measured and predicted phases of these elements, in the same method. Most of those were relaxed by a learned potential and then loosely by DFT, which in a few left the potential's cell as it was.", "In our tests the cohesive energies of 22 transition metals missed by 0.4 eV per atom on average, and a compound carries its elements' errors in proportion.", "The states at the Fermi level are averaged over about 0.1 eV.", "A label such as Hf1 counts that element's sites, in the structure's order.", "The formation energy is relative to hcp Mg and hcp Hf.", "Our list of phases has no other structure of this formula, so none was compared."], "values": {"formation_energy_eV_per_atom": 0.069, "energy_above_hull_meV_per_atom": 71, "cohesive_energy_eV_per_atom": 5.52, "band_gap_eV": 0.0, "states_at_fermi_level_per_eV_per_atom": 0.66, "unenhanced_sommerfeld_coefficient_mJ_per_K2_per_mol_of_atoms": 1.56, "density_g_per_cm3": 11.49, "volume_Å3_per_atom": 22.08, "magnetic_order": "none", "formation_energy_with_spin_orbit_eV_per_atom": 0.069, "band_gap_with_spin_orbit_eV": 0.0, "states_at_fermi_level_with_spin_orbit_per_eV_per_atom": 0.67, "dimensions_of_bonding": 3, "is_polar": false, "nearest_neighbours_Å": {"Mg–Hf": 3.12, "Hf–Hf": 3.13}, "neighbours": {"Mg": "12 Hf (6 at 3.12 and 6 at 3.17 Å) [anticuboctahedron]", "Hf1": "9 Hf (6 at 3.13 and 3 at 3.17 Å) and 3 Mg at 3.17 Å [anticuboctahedron]", "Hf2": "2 Mg at 3.12 Å and 10 Hf (6 at 3.13 and 4 at 3.19 Å) [anticuboctahedron]"}, "lowest_mixture_of_other_formulas": [{"formula": "Hf", "share_of_atoms": 0.667}, {"formula": "MgHf", "space_group": "P4/nmm", "share_of_atoms": 0.333, "formation_energy_eV_per_atom": -0.007, "structure_is_from": "Alexandria"}], "energy_above_that_mixture_meV_per_atom": 71}, "structure": {"cell": {"a": 5.491, "c": 5.074}, "sites": [["Mg", "1a", 0, 0, 0], ["Hf", "2c", "1/3", "2/3", 0], ["Hf", "3g", 0.3293, 0, 0.5]], "relaxed_in": "r²SCAN", "before_relaxation": {"source": "a calculated one from the Open Quantum Materials Database", "space_group": "P-62m", "cell": {"a": 5.485, "c": 5.075}, "sites": [["Mg", "1a", 0, 0, 0], ["Hf", "2c", "1/3", "2/3", 0], ["Hf", "3g", 0.3308, 0, 0.5]]}}, "notes_on_the_results": {"notes": ["No lower state came from starting with parallel spins."]}, "run_times": {"relaxation_and_ground_state": ["The learned potential PET-MAD, first guess at the structure, which DFT may not use (6 atoms): 11 s on 4 vCPUs (Intel Xeon).", "r²SCAN single point, 5 runs (6 atoms): from 9 s (7×7×7 k-mesh, light settings) to 18 s (7×7×7 k-mesh, spin-polarised, light settings) on 4 vCPUs, summing to 74 s.", "r²SCAN relaxation (6 atoms, 392 k-points, 5 steps): 22 s on 4 vCPUs (Intel Xeon).", "r²SCAN single point with band energies (6 atoms, 392 k-points, bands at 147 k-points): 32 s on 4 vCPUs (Intel Xeon).", "r²SCAN single point with density of states (6 atoms, 162 k-points, 1,296-point k-mesh for the density of states): 18 s on 4 vCPUs (AMD EPYC).", "r²SCAN+SOC single point with density of states (6 atoms, 162 k-points, 1,296-point k-mesh for the density of states): 23 s on 16 vCPUs (AMD EPYC).", "Together these used 17 vCPU-minutes."]}}